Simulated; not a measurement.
{"formula": "Na4Ti5O12", "space_group": "C2/m", "property": "effective masses", "method": {"name": "r²SCAN without spin–orbit coupling or phonons, as the bare bands' conductivity masses, averaged over each edge's carriers at 300 K", "program": "The DFT code and BoltzTraP2 26.3.1"}, "notes": ["A carrier's mass is the harmonic mean over directions.", "The distance to the next band is the least at one k-point, among the states within 0.1 eV of the edge.", "Coordinates of k are in the reciprocal axes of the conventional cell.", "The remaining notes are on the crystal's structure and ground state.", "In a wide-gap oxide of Ti, V, Nb, Ta, Mo or W, the gap in r²SCAN is typically 0 to 15% below the measured edge of absorption, by our tests."], "caution": "Some of these results are doubtful; see the notes after them.", "structure": {"cell": {"a": 26.535, "b": 2.957, "c": 6.245, "beta": 94.55}, "sites": [["Na", "4i", 0.0803, 0, 0.3849], ["Na", "4i", 0.1919, 0, 0.6006], ["Ti", "2a", 0, 0, 0], ["Ti", "4i", 0.2074, 0, 0.1077], ["Ti", "4i", 0.4034, 0, 0.1467], ["O", "4i", 0.0486, 0, 0.7784], ["O", "4i", 0.1351, 0, 0.0127], ["O", "4i", 0.282, 0, 0.1106], ["O", "4i", 0.2932, 0, 0.7004], ["O", "4i", 0.3768, 0, 0.3882], ["O", "4i", 0.4592, 0, 0.8703]], "relaxed_in": "r²SCAN", "starting_structure": "a calculated one from the Open Quantum Materials Database"}, "values": {"electron_mass_mₑ": 5.2, "electron_masses_by_direction_mₑ": {"along b": 2.1, "at 19° from the normal to the ab plane": 19, "at 19° from a": 20}, "electron_density_of_states_mass_mₑ": 5.4, "effective_density_of_conduction_states_at_300_K_per_cm3": 3.2e+20, "conduction_bottom_at": "zone-boundary point k = (1, 0, 0)", "distance_to_the_next_conduction_band_eV": 0.0, "hole_mass_mₑ": 3.8, "hole_masses_by_direction_mₑ": {"at 5° from a": 1.8, "along b": 5.2, "at 5° from the normal to the ab plane": 18}, "hole_density_of_states_mass_mₑ": 8.7, "effective_density_of_valence_states_at_300_K_per_cm3": 6.5e+20, "valence_top_at": "near k = (0, 0.13, 0.48)", "distance_to_the_next_valence_band_eV": 0.03}, "ground_state": {"method": "r²SCAN", "program": "dft", "energy_above_hull_meV_per_atom": 19, "magnetic_order": "none"}, "notes_on_the_results": {"notes": ["The remaining notes are on the crystal's structure and ground state.", "The crystal lies 19 meV per atom above another structure of this formula, one from the Materials Project in space group P-3."], "on_the_method": {"known_error": "We have no test on bands as narrow as its electrons' and holes', whose masses depend strongly on the functional, and whose real carriers often hop as small polarons."}}, "run_times": {"this_property": ["r²SCAN single point with band energies, 5 runs (21 atoms, 60 k-points): from 11 s (bands at 88 k-points) to 21 s (bands at 320 k-points) on 16 vCPUs (AMD EPYC), summing to 81 s.", "r²SCAN single point with band energies (21 atoms, 60 k-points, bands at 1 k-point): 10 s on 4 vCPUs (AMD EPYC).", "BoltzTraP2, band interpolation and Boltzmann transport (21 atoms, 15 bands, 619 irreducible k-points): 17 s on 4 vCPUs (AMD EPYC).", "Together these used 23 vCPU-minutes."]}}